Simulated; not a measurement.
{"formula": "CaCoBN", "space_group": "P4/nmm", "property": "magnetic ground state among collinear orders", "method": {"name": "r²SCAN", "program": "dft", "known_error": "On metals of V to Ni other than oxides and halides in our tests, it told rightly whether a magnet has a net moment or is an antiferromagnet in 82 of 96, made strong magnets' net moments 14% too large on average, and gave moments to 13 of 22 that have no magnetic order. Its competing phases and elements may have used any of our builds. Put on one zero, their energies agreed within 0.13 meV per atom in nine of ten, but about one magnetic run in fifty ended in another state."}, "notes": ["The moments are spins alone, and a site's is that within a sphere whose radius is about 0.4 of its atom's shortest bond.", "Plain r²SCAN's moments in the antiferromagnetic metals that we tested were about right where the measured ones are large, but 1 to 2 μB too high where those are about 2 μB or less. Plain r²SCAN also gives moments, small or large, to many metals that have no magnetic order.", "r²SCAN puts the magnetic metals Cr, Fe and Co too low in energy beside many of their compounds, so this crystal's energy above the hull may be too high."], "caution": "Some of these results are doubtful; see the notes after them.", "values": {"magnetic_order": "antiferromagnetic", "kind_of_order_is_decided_in_this_method": true, "net_moment_μB_per_formula_unit": 0.0, "site_moments_μB": {"Co": [1.41, -1.41], "N": [0.05, -0.05]}, "list_of_orders": [{"order": "the ground state's order (spins opposed in none of the Co–Co pairs at 2.45 Å and all at 7.86 Å)", "energy_meV_per_magnetic_atom": -9.3}, {"order": "spins opposed in none of the Co–Co pairs at 2.45 Å and half at 7.86 Å", "energy_meV_per_magnetic_atom": -4.8}, {"order": "parallel spins", "energy_meV_per_magnetic_atom": 0}, {"order": "spins opposed in 1/4 of the Co–Co pairs at 2.45 Å and all at 7.86 Å", "energy_meV_per_magnetic_atom": 21}, {"order": "spins opposed in all of the Co–Co pairs at 2.45 Å and none at 7.86 Å (1.0 μB on Co)", "energy_meV_per_magnetic_atom": 154}]}, "structure": {"origin_choice": 2, "cell": {"a": 3.46, "c": 7.863}, "sites": [["Ca", "2c", 0.25, 0.25, 0.3444], ["Co", "2a", 0.75, 0.25, 0], ["B", "2c", 0.25, 0.25, 0.8328], ["N", "2c", 0.25, 0.25, 0.6577]], "relaxed_in": "r²SCAN", "starting_structure": "a calculated one from the Alexandria database"}, "ground_state": {"method": "r²SCAN", "program": "dft", "energy_above_hull_meV_per_atom": 47}, "notes_on_the_results": {"notes": ["By their coarse meshes of k-points, the list's energies can be several meV off.", "Spins are parallel out to 7.74 Å, and opposed in all of the Co–Co pairs at 7.86 Å and in all at 8.23 Å. The spins form alternating (001) layers, 7.9 Å apart.", "This is the lowest state found from 12 collinear starts. The list's distances and energies, per Co, are from rougher runs with fewer k-points, on the structure relaxed from parallel spins. With the full k-points, and relaxed only where that promised a gain, this state lies 9.2 meV per Co below parallel spins. Relaxing this order promised next to no gain, so its structure is the one to which the parallel start relaxed. The list leaves out further states, from +50 up.", "Without a U, r²SCAN may turn an insulating nitride with moments into a metal: in our tests HSE06 opened a gap of over 0.3 eV in 12 of 40 such metals."]}}